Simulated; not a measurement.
{"formula": "ZrW2O8", "space_group": "P2_13", "property": "relaxed structure and ground state", "method": {"name": "PBE0", "program": "dft", "in_general": "The crystal is relaxed with density functional theory in a plane-wave PAW code, using PBE0, a hybrid functional with a quarter of exact exchange, with spin. DFT starts from a learned potential's guess (PET-MAD or PET-OMat) where that lies near the starting structure, and from the starting structure too where the guess goes far. A few collinear magnetic orders are tried wherever a moment survives, and the relaxation keeps the starting symmetry unless such an order lowers it. All this is at 0 K, for perfectly ordered crystals, without zero-point energy, spin–orbit coupling, a Hubbard U or long-range dispersion forces. Here r²SCAN relaxes each crystal first and searches its magnetic orders. PBE0 then relaxes it again on a coarser k-mesh, and its energy is corrected to the usual mesh by the change that r²SCAN shows between the two. In HSE06, where we tested it, that leaves an error of about 2 meV per atom in an insulator, and up to 20 in a metal. Where both functionals give a crystal no moments and a gap of over 0.15 eV, and r²SCAN shows that the coarser mesh displaces its structure, that is corrected in the same way."}, "structure": {"cell": {"a": 9.199}, "sites": [["Zr", "4a", 0.2512, 0.2512, 0.2512], ["W", "4a", 0.5923, 0.5923, 0.5923], ["W", "4a", 0.8507, 0.8507, 0.8507], ["O", "4a", 0.4856, 0.4856, 0.4856], ["O", "4a", 0.7423, 0.7423, 0.7423], ["O", "12b", 0.0365, 0.8072, 0.8175], ["O", "12b", 0.0438, 0.3034, 0.1884]], "relaxed_in": "PBE0", "starting_structure": "a measured one from the Crystallography Open Database", "before_relaxation": {"space_group": "P2_13", "cell": {"a": 9.155}, "sites": [["Zr", "4a", 0.2515, 0.2515, 0.2515], ["W", "4a", 0.5913, 0.5913, 0.5913], ["W", "4a", 0.8509, 0.8509, 0.8509], ["O", "4a", 0.4833, 0.4833, 0.4833], ["O", "4a", 0.7414, 0.7414, 0.7414], ["O", "12b", 0.0381, 0.8058, 0.82], ["O", "12b", 0.0427, 0.3026, 0.1883]]}}, "values": {"volume_Å3_per_atom": 17.69, "density_g_per_cm3": 5.01, "formation_energy_eV_per_atom": -2.523, "band_gap_eV": 6.03, "least_direct_gap_eV": 6.1, "magnetic_order": "none"}, "measured": ["Measured at an unlisted temperature: a = 9.155 Å (Acta Crystallographica C 51, 2210, 1995; COD 1000396). The relaxed volume is 1.4% larger. In the measured cell, the relaxed fractional coordinates put every atom within 0.04 Å of its measured place."], "notes_on_the_results": {"notes": ["Relaxed ZrW₂O₈: space group P2_13, 44 atoms in the primitive cell, 17.69 Å³ per atom, 5.01 g/cm³", "Neighbours: Zr has 6 O (3 at 2.05 and 3 at 2.12 Å) [ZrO₆ octahedron]. W1 has 5 O (1 at 1.70, 3 at 1.81 and 1 at 2.39 Å). W2 has 4 O (1 at 1.73 and 3 at 1.78 Å) [WO₄ tetrahedron]. O1 has 1 W at 1.70 Å. O2 has 2 W at 1.73 and 2.39 Å (180° apart). O3 and O4 have 1 W at 1.78 to 1.81 Å and 1 Zr at 2.05 to 2.12 Å (W–O–Zr 155 to 173°). The shortest Zr–W distance is 3.77 Å.", "Formation energy: −2.523 eV per atom, from hcp Zr (space group P6_3/mmc), bcc W (space group Im-3m) and O₂ molecules.", "Magnetism: no moments.", "r²SCAN had relaxed the crystal to 17.75 Å³ per atom.", "Band gap (PBE0): 6.03 eV, indirect, from R to a point near k = (0.43, 0, 0). The least direct gap is 6.10 eV, at a point near k = (0.43, 0, 0). On this structure r²SCAN's gap is 4.22 eV, and its least direct gap is 4.30 eV. Here k is in the reciprocal axes of the conventional cell."]}, "run_times": {"this_calculation": ["The learned potential PET-MAD, first guess at the structure, which DFT may not use (44 atoms): 13 s on 4 vCPUs (Intel Xeon).", "r²SCAN single point, 3 runs (44 atoms): from 8 s (4 k-points) to 2.1 min (3×3×3 k-mesh, spin-polarised) on 4 vCPUs, summing to 3.2 min.", "r²SCAN single point (44 atoms, 54 k-points): 14 s on 16 vCPUs (AMD EPYC).", "r²SCAN relaxation (44 atoms, 3×3×3 k-mesh, 6 steps): 35 s on 4 vCPUs (AMD EPYC 9R45).", "PBE0 relaxation (44 atoms, 4 k-points, 6 steps): 47 s on 16 vCPUs (AMD EPYC).", "r²SCAN single point with band energies, 3 runs (44 atoms, 3×3×3 k-mesh): from 23 s (bands at 23 k-points) to 35 s (bands at 33 k-points) on 16 vCPUs (AMD EPYC), summing to 89 s.", "PBE0 single point with band energies (44 atoms, 2×2×2 k-mesh, bands at 1 k-point): 46 s on 16 vCPUs (AMD EPYC).", "Together these used 68 vCPU-minutes."]}}